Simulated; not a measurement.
{"fragment": "Al(CH3)", "formula": "AlCH3", "face": "RuAl(110)", "about": "Part of a network of reactions for the thermal atomic layer deposition of RuAl on itself. The slab was cut from the crystal at rev-vdW-DF2's lattice (a = 2.993 Å), and is 6.3 Å thick, with its lowest 50% of atoms held and Al and Ru outermost. In rev-vdW-DF2 its surface energy is 42% above that of the lowest face that was tried, (100), at chemical potentials midway between those of the film's equilibria with its two neighbouring solids. In rev-vdW-DF2's tests of this slab with Cl, CO and an adatom, a finer k-mesh than the energies' moved an energy of adsorption by up to 0.007 eV (0.4%), a wider cell (where the site was the same) by 0.01 eV (0.6%), and more held layers by 0.05 eV (2.7%), where the percentages are of those energies' mean size. The clean slab has no moment in rev-vdW-DF2, but r²SCAN+rVV10 has a magnetic state that is 1 meV an atom lower, which isn't used.", "method": "Plane-wave PAW DFT. rev-vdW-DF2 made the structures and vibrations, from starts that learned potentials proposed, and r²SCAN+rVV10, optB88-vdW and RPBE are single points on those structures. optB88-vdW is close kin to rev-vdW-DF2, so their agreement shows little, and RPBE has no dispersion, so it binds large fragments too weakly. A star marks what is adsorbed. Each fragment is alone in its cell on a clean face, where a film that grows is crowded and rough. Energies are electronic, with no zero-point energy unless they say so. The slab is Al32Ru32, with its lowest 32 atoms held, in a cell of 1.01 nm² by 25 Å, with a dipole correction. Its k-mesh is 2×2 shifted for structures and 3×3 for energies, which are extrapolated from a Gaussian smearing of 0.2 eV. Each energy had a search for lower electronic states. rev-vdW-DF2's also tested for a magnet, and the other methods have spin only where it found one. Free molecules and solids were relaxed in rev-vdW-DF2 too, in cells and meshes of their own, and each method has one cutoff for them and the slab. Atoms count as bonded within 1.22 times the sum of their covalent radii plus 0.1 Å, and hollows of different stacking aren't told apart. Wavenumbers are with the slab held still, so by the reduced mass the stretch of a bond to one of its atoms is too low, by up to about half where that atom is much the lighter.", "search": "The learned potential PET-MAD relaxed 40 starts, which were made by docking it at random sites. It then tried 16 changes to the lowest. Another learned potential relaxed 96 more starts. DFT relaxed 2 of the proposed structures.", "known_errors": ["Against 9 binding energies of H, O and small molecules on Ru, Rh and Ir, derived from measurements, the mean absolute error was 0.33 eV (29% of the mean size) in rev-vdW-DF2, 0.49 (43%) in r²SCAN+rVV10, 0.33 (29%) in optB88-vdW and 0.29 (25%) in RPBE. In rev-vdW-DF2, all of them were too strong. RPBE's error is mostly that of NH₃ and two alkanes, which it binds too weakly or not at all. In rev-vdW-DF2, 7 differences between them of over 0.2 eV (0.61 on average) were 25% off, and 100% had the right sign. So rev-vdW-DF2 missed our pass mark (0.2 eV and 25%, with differences under 50% off and 85% right in sign). Trends between faces are barely tested. No measured case had a halogen, a precursor or a large ligand, or was on Mo or a compound.", "In all 26 whole reactions that were checked against tabulated enthalpies (of metal halides, carbonyls and RuO₄), all four methods put the way from the gaseous precursor to the film too far uphill, by a mean 1.6 to 1.9 eV a molecule (47% to 57% of the mean size). Their spread doesn't show this error, and how it's shared among the steps is unknown.", "A random 75 early fragments were searched again, about three times as hard and from another seed. In rev-vdW-DF2 that found a state over 0.1 eV lower (3% of a mean formation energy) in 6 of them, by at most 0.8 eV. The larger ones among them had had about 50 to 65 starts on PET-MAD, where later ones have 112."], "formation_energy_eV": {"reaction": "Al(solid) + CH4(g) → Al(CH3)* + 0.5 H2(g)", "rev-vdW-DF2": -0.94, "r²SCAN+rVV10": -1.01, "optB88-vdW": -1.03, "RPBE": -0.6, "range": "0.43 eV, 48% of their mean size (0.09 eV without RPBE)", "signs": "agree"}, "in_rev-vdW-DF2": {"bonded": "Al to 2 Al and 2 Ru", "bonds_to_the_slab_Å": {"Al1–Ru(s)": [2.47, 2.47], "Al1–Al(s)": [2.85, 2.85]}, "own_bonds_Å": {"Al1–C2": 1.96, "C2–H3": 1.1, "C2–H4": 1.1, "C2–H5": 1.1}, "bader_charge_e": 1.04, "bader_charges_e": {"Al1": 1.73, "C2": -0.73, "H3": 0.01, "H4": 0.01, "H5": 0.01}, "work_function_eV": {"clean": 4.91, "with_it": 4.72}, "d_band_centre_of_the_bonded_atoms_when_clean_eV": -0.83, "largest_move_of_a_slab_atom_Å": 0.09, "wavenumbers_cm-1": "30 64 77 159 175 239 617 618 634 1152 1391 1393 2934 3015 3022", "structure_Å": "Al1 0.00 0.00 1.91; C2 0.00 0.01 3.87; H3 -0.48 -0.90 4.27; H4 -0.54 0.89 4.25; H5 1.04 0.05 4.25; Al(s) -1.71 1.21 -0.02; Al(s) 1.70 -1.21 -0.03; Ru(s) -0.91 -1.29 0.01; Ru(s) 0.91 1.29 0.01"}, "run_times": ["a search for a fragment's poses with the learned potential PET-MAD (69 atoms): 109 s on 16 vCPUs (AMD EPYC).", "relaxations with a learned potential, and not DFT (69 atoms): 12 s on one shared H100.", "rev-vdW-DF2 relaxation of a slab, 3 runs (64 to 69 atoms): 22 to 152 s each on 16 vCPUs (AMD EPYC, Intel Xeon).", "rev-vdW-DF2 single point on a slab, with a search for lower electronic states, 3 runs (64 to 69 atoms): 15 to 615 s each on 16 vCPUs (AMD EPYC, Intel Xeon).", "r²SCAN+rVV10 single point on a slab, with a search for lower electronic states, 2 runs (64 to 69 atoms): 77 to 202 s each on 16 vCPUs (AMD EPYC, Intel Xeon).", "optB88-vdW single point on a slab, with a search for lower electronic states, 2 runs (64 to 69 atoms): 29 to 58 s each on 16 vCPUs (AMD EPYC, Intel Xeon).", "RPBE single point on a slab, with a search for lower electronic states, 2 runs (64 to 69 atoms): 24 to 31 s each on 16 vCPUs (AMD EPYC).", "rev-vdW-DF2 force constants of an adsorbate by finite differences in the DFT code (69 atoms): 452 s on 16 vCPUs (AMD EPYC)."]}